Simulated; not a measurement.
{"formula": "CaC2O4·3H2O", "space_group": "P-1", "property": "relaxed structure and formation energy", "method": {"name": "r²SCAN+rVV10", "program": "dft", "known_error": "On molecular and organic crystals with hydrogen in our tests, none with a Hubbard U, it put 14 formation energies 0.1 eV per atom below their measured enthalpies, and made volumes 5% too small, on average. Its competing phases and elements may have used one too. Put on one zero, their energies agreed within 0.13 meV per atom in nine of ten, but about one magnetic run in fifty ended in another state."}, "notes": ["The hull is built from a list of measured and predicted phases of these elements, in the same method. Most of those were relaxed by a learned potential and then loosely by DFT, which in a few left the potential's cell as it was.", "The formation energy leaves out zero-point energy, which matters with so much hydrogen.", "A label such as H1 counts that element's sites, in the structure's order.", "The formation energy is relative to fcc Ca, H₂ molecules, graphite and O₂ molecules.", "Our list of phases has no other structure of this formula, so none was compared.", "The gap in r²SCAN+rVV10 is typically 20 to 30% too narrow, by our tests."], "structure": {"cell": {"a": 6.073, "b": 6.986, "c": 8.359, "alpha": 76.38, "beta": 69.31, "gamma": 69.67}, "sites": [["Ca", "2i", 0.0933, 0.2697, 0.1911], ["H", "2i", 0.1575, 0.2114, 0.836], ["H", "2i", 0.2139, 0.0013, 0.5769], ["H", "2i", 0.2671, 0.9793, 0.9137], ["H", "2i", 0.2918, 0.8481, 0.3722], ["H", "2i", 0.3766, 0.8107, 0.6694], ["H", "2i", 0.4629, 0.8664, 0.1847], ["C", "2i", 0.062, 0.398, 0.5489], ["C", "2i", 0.4193, 0.5759, 0.9446], ["O", "2i", 0.0721, 0.409, 0.6935], ["O", "2i", 0.1416, 0.2403, 0.475], ["O", "2i", 0.2207, 0.1225, 0.9312], ["O", "2i", 0.2311, 0.537, 0.9496], ["O", "2i", 0.2483, 0.8508, 0.6129], ["O", "2i", 0.2897, 0.8969, 0.2534], ["O", "2i", 0.4925, 0.7278, 0.8575]], "relaxed_in": "r²SCAN+rVV10", "before_relaxation": {"source": "a measured one from the Crystallography Open Database", "space_group": "P-1", "cell": {"a": 6.097, "b": 7.145, "c": 8.434, "alpha": 76.54, "beta": 70.3, "gamma": 70.75}, "sites": [["Ca", "2i", 0.0924, 0.2782, 0.1919], ["H", "2i", 0.166, 0.198, 0.856], ["H", "2i", 0.204, 0.001, 0.589], ["H", "2i", 0.272, 0.992, 0.919], ["H", "2i", 0.302, 0.85, 0.36], ["H", "2i", 0.362, 0.839, 0.676], ["H", "2i", 0.454, 0.884, 0.197], ["C", "2i", 0.0586, 0.3993, 0.5497], ["C", "2i", 0.4226, 0.5734, 0.9441], ["O", "2i", 0.0663, 0.41, 0.6938], ["O", "2i", 0.1329, 0.2471, 0.4784], ["O", "2i", 0.191, 0.1225, 0.9397], ["O", "2i", 0.2332, 0.5353, 0.9482], ["O", "2i", 0.2363, 0.8629, 0.6247], ["O", "2i", 0.3009, 0.9153, 0.2548], ["O", "2i", 0.4969, 0.7197, 0.8576]]}}, "values": {"formation_energy_eV_per_atom": -1.482, "energy_above_hull_meV_per_atom": 28, "cohesive_energy_eV_per_atom": 4.71, "band_gap_eV": 4.11, "gap_is_direct": false, "least_direct_gap_eV": 4.14, "density_g_per_cm3": 1.96, "volume_Å3_per_atom": 9.64, "magnetic_order": "none", "dimensions_of_bonding": 2, "is_polar": false, "nearest_neighbours_Å": {"H–O": 0.97, "C–O": 1.25, "Ca–O": 2.38}, "neighbours": {"Ca": "8 O at 2.38 to 2.53 Å [CaO₈ triangular dodecahedron]", "H1 and H2": "1 O at 0.99 Å, facing 1 O at 1.66 to 1.67 Å (O–H···O 164 to 165°)", "H3, H4, H5 and H6": "1 O at 0.97 to 0.98 Å, facing 1 O at 1.84 to 1.94 Å (O–H···O 154 to 165°)", "C1 and C2": "2 O at 1.25 to 1.26 Å (126 to 127° apart) and 1 C at 1.55 Å", "O1, O2 and O7": "1 C at 1.25 to 1.26 Å and 1 Ca at 2.40 to 2.45 Å", "O3, O5 and O6": "2 H at 0.97 to 0.99 Å (105 to 109° apart) and 1 Ca at 2.38 to 2.47 Å", "O4": "1 C at 1.25 Å and 2 Ca at 2.48 and 2.53 Å"}, "lowest_mixture_of_other_formulas": [{"formula": "CaCO3·6H2O", "space_group": "C2/c", "share_of_atoms": 0.719, "formation_energy_eV_per_atom": -1.38, "structure_is_from": "the Materials Project"}, {"formula": "CaCO3", "space_group": "Pnma", "share_of_atoms": 0.156, "formation_energy_eV_per_atom": -2.484, "structure_is_from": "the Materials Project"}, {"formula": "CO2", "space_group": "Pa-3", "share_of_atoms": 0.094, "formation_energy_eV_per_atom": -1.384, "structure_is_from": "the Materials Project"}, {"formula": "C", "share_of_atoms": 0.031}], "energy_above_that_mixture_meV_per_atom": 28}, "measured": ["Measured at an unlisted temperature: a = 6.097 Å, b = 7.145 Å, c = 8.434 Å, α = 76.54°, β = 70.30° and γ = 70.75° (Basso et al., Neues Jahrbuch für Mineralogie, Monatshefte, page 84, 1997; COD 9009402). The relaxed volume is 4.6% smaller. In the measured cell, the relaxed fractional coordinates put every atom within 0.21 Å of its measured place.", "Measured: volume 10.11 Å³/atom (diffraction).", "Measured: volume 10.15 Å³/atom (diffraction)."], "notes_on_the_results": {"notes": ["DFT reaches this structure both by itself and after a learned potential has taken the relaxation's first steps. No distortion of lower symmetry was looked for, except any that an order of spins or orbitals brings, so the crystal may be unstable against one.", "Through its 8 O, Ca shares an edge with 1 Ca. That count leaves out C.", "The strongest bonds, judged by their lengths, form layers, and the shortest contact between those is H–O at 1.67 Å. Between atoms other than H it is O–O at 2.64 Å.", "The relaxed crystal is itself among the listed phases, one from the Materials Project, and the Materials Project or the COD lists a sample in its space group.", "No moments survive from a start with parallel spins.", "The band gap is indirect, from a point near k = (0.26, 0.09, −0.02) to a point near k = (0.23, −0.37, 0.39). The least direct gap lies at the zone-boundary point k = (0, 0.5, 0). Here k is in the reciprocal axes of the conventional cell."]}, "run_times": {"relaxation_and_ground_state": ["The learned potential PET-MAD, first guess at the structure, which DFT may not use (32 atoms): 14 s on 4 vCPUs (AMD EPYC).", "r²SCAN+rVV10 single point, 2 runs (32 atoms, 36 k-points, spin-polarised): 9 s each on 16 vCPUs (AMD EPYC).", "r²SCAN+rVV10 relaxation, 4 runs (32 atoms): from 10 s (18 k-points, 7 steps) to 17 s (36 k-points, 10 steps) on 16 vCPUs (AMD EPYC), summing to 53 s.", "r²SCAN+rVV10 single point with band energies, 2 runs (32 atoms, 36 k-points): 14 s (bands at 155 k-points) and 16 s (bands at 61 k-points) on 16 vCPUs (AMD EPYC).", "Together these used 28 vCPU-minutes."]}}